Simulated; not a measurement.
{"formula": "Tl2ZnSnTe4", "space_group": "I-42m", "property": "relaxed structure and formation energy", "method": {"name": "r²SCAN+rVV10", "program": "our DFT code", "known_error": "On compounds with a large volume per atom in our tests, it missed measured formation enthalpies by 0.06 eV per atom and volumes by 1.7% on average. Its competing phases and elements may have used any of our builds. Put on one zero, their energies agreed within 0.13 meV per atom in nine of ten, but about one magnetic run in fifty ended in another state."}, "notes": ["A learned potential took the relaxation's first steps, and DFT finished it. No distortion of lower symmetry was looked for, except any that an order of spins or orbitals brings, so the crystal may be unstable against one.", "The values with spin–orbit coupling rest on a further run, with no atom moved. All the others leave it out. In our tests on six compounds, our DFT code and VASP differed by 0.01 eV per atom on average in the coupling's effect on the formation energy.", "The hull is built from a list of measured and predicted phases of these elements, in the same method. Most of those were relaxed by a learned potential and then loosely by DFT, which in a few left the potential's cell as it was.", "Without spin–orbit coupling, which lowers free atoms of Tl, Pb, Bi and Po, the cohesive energy is too high.", "Our list of phases has no other structure of this formula, so none was compared.", "Without spin–orbit coupling, a narrow gap in r²SCAN+rVV10 of a compound of Sb, Te, Hg or Tl can be too wide as well as too narrow."], "caution": "Some of these results are doubtful; see the notes after them.", "structure": {"cell": {"a": 8.506, "c": 6.977}, "sites": [["Tl", "4c", 0, 0.5, 0], ["Zn", "2a", 0, 0, 0], ["Sn", "2b", 0, 0, 0.5], ["Te", "8i", 0.1751, 0.1751, 0.2411]], "relaxed_in": "r²SCAN+rVV10", "before_relaxation": {"source": "a calculated one, made by putting other elements into a structure from the Materials Project or the Crystallography Open Database and relaxing it with the learned potential PET-OMat", "space_group": "I-42m", "cell": {"a": 8.695, "c": 7.118}, "sites": [["Tl", "4c", 0, 0.5, 0], ["Zn", "2a", 0, 0, 0], ["Sn", "2b", 0, 0, 0.5], ["Te", "8i", 0.1724, 0.1724, 0.2415]]}}, "values": {"formation_energy_eV_per_atom": -0.373, "energy_above_hull_meV_per_atom": 0, "cohesive_energy_eV_per_atom": 2.86, "band_gap_eV": 0.53, "gap_is_direct": false, "least_direct_gap_eV": 0.68, "density_g_per_cm3": 7.26, "volume_Å3_per_atom": 31.55, "magnetic_order": "none", "formation_energy_with_spin_orbit_eV_per_atom": -0.335, "band_gap_with_spin_orbit_eV": 0.47, "least_direct_gap_with_spin_orbit_eV": 0.53, "dimensions_of_bonding": 3, "is_polar": false, "nearest_neighbours_Å": {"Zn–Te": 2.7, "Sn–Te": 2.78, "Tl–Tl": 3.49}, "neighbours": {"Tl": "2 Tl at 3.49 Å and 8 Te (4 at 3.56 and 4 at 3.62 Å)", "Zn": "4 Te at 2.70 Å [ZnTe₄ tetrahedron, angles 103 to 113°]", "Sn": "4 Te at 2.78 Å [SnTe₄ tetrahedron, angles 99 to 115°]", "Te": "1 Zn at 2.70 Å, 1 Sn at 2.78 Å (Zn–Te–Sn 79°) and 4 Tl (2 at 3.56 and 2 at 3.62 Å)"}, "shortest_distances_of_other_pairs_Å": {"Zn–Sn": 3.49}, "lowest_mixture_of_other_formulas": [{"formula": "Tl2SnTe3", "space_group": "Pnma", "share_of_atoms": 0.75, "formation_energy_eV_per_atom": -0.316, "structure_is_from": "the Materials Project"}, {"formula": "ZnTe", "space_group": "F-43m", "share_of_atoms": 0.25, "formation_energy_eV_per_atom": -0.534, "structure_is_from": "the Materials Project"}], "energy_above_that_mixture_meV_per_atom": -3}, "notes_on_the_results": {"notes": ["With a gap as narrow as this crystal's, r²SCAN+rVV10 can put the wrong valley lowest, as it does in Ge.", "Through its 8 Te, Tl shares faces with 2 Tl, edges with 4 Tl, 2 Zn and 2 Sn, and corners with 8 Tl, 4 Zn and 4 Sn. Through its 4 Te, Zn shares edges with 4 Tl and 2 Sn, and corners with 8 Tl. Through its 4 Te, Sn shares edges with 4 Tl and 2 Zn, and corners with 8 Tl.", "The formation energy is relative to hcp Tl, hcp Zn, grey Sn and trigonal Te.", "No moments survive from a start with parallel spins.", "The band gap is indirect, from the zone-boundary point k = (1, 0, 0) to a point near k = (0.5, 0.5, 0.26). The least direct gap lies at a point near k = (1, 0, 0.15). Here k is in the reciprocal axes of the conventional cell.", "Spin–orbit coupling changes the gap by at most a third, and on average narrows the direct gaps by under a third of the least one, so the bands are taken not to be inverted by it."]}, "run_times": {"relaxation_and_ground_state": ["The learned potential PET-MAD, first guess at the structure, which DFT may not use (8 atoms): 11 s on 4 vCPUs (AMD EPYC).", "Our DFT code, r²SCAN+rVV10 single point, 3 runs (8 atoms): from 6 s (45 k-points) to 16 s (32 k-points, spin-polarised) on 4 vCPUs, summing to 33 s.", "Our DFT code, r²SCAN+rVV10 relaxation, 2 runs (8 atoms): 17 s (144 k-points, 4 steps) and 22 s (4×4×4 k-mesh, 6 steps) on 4 vCPUs (Intel Xeon 6975P-C).", "Our DFT code, r²SCAN+rVV10 single point with band energies, 5 runs (8 atoms, 5×5×5 k-mesh): from 9 s (bands at 10 k-points) to 24 s (bands at 20 k-points) on 4 vCPUs, summing to 77 s.", "Our DFT code, r²SCAN+rVV10+SOC single point with band energies (8 atoms, 45 k-points, bands at 12 k-points): 24 s on 4 vCPUs (AMD EPYC 9R45).", "Our DFT code, r²SCAN+rVV10+SOC single point with band energies (8 atoms, 45 k-points, with a search for the band edges over many further k-points): 12 s on 16 vCPUs (AMD EPYC).", "Together these used 15 vCPU-minutes."]}}